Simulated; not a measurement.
{"formula": "Na6Hg3F14", "space_group": "P3", "property": "orbital make-up of the electronic states", "method": {"name": "r²SCAN, with Löwdin's projections of the states", "program": "our DFT code", "known_error": "In our tests on 61 crystals, our DFT code and VASP agreed within 0.05 eV on a centre and 1 point on a share nine times in ten, but another choice of orbitals often changes a share by 10 to 60% of itself, and typically moves a centre by 0.1 eV, or by 0.3 for an early metal's d and 0.7 for a metal's p."}, "notes": ["Our DFT code projects the states on free atoms' orbitals, made orthogonal by Löwdin's method, and our own script averages over energy, so counts and shares are approximate.", "A shell's centre is the mean energy of the middle 80% of its filled states, over all its element's atoms, and its marks are the means around their 10% and 90% points. Its count includes its share of the bonds, so a formally empty shell has one too.", "What a shell has below the lowest energy that is counted, as in the 2s bands of N, O and F, is left out, so its count can be short.", "Energies are from the valence-band top, and states are counted down to −12 eV, or −17 for Hg 5d. A shell may have gaps between its marks, so its centre is a mean and needn't be a level. Weight in a distant band can pull a mark far out, and the centre too.", "The shares of the highest filled and the lowest empty state are means over any states that are degenerate with them. Those within 0.3 eV can differ, since a flatter band nearby can outweigh that state.", "The rest of the states lies in shells that aren't named, such as most elements' outer s, or in no orbital, as between the atoms. Most metals' empty p shells aren't projected on, so their neighbours' counts and shares take in part of that weight.", "These states are calculated without spin–orbit coupling, which would split Hg 5d.", "The remaining notes are on the crystal's structure and ground state.", "r²SCAN can choose the wrong magnetic order, or give one to a crystal that really has none."], "caution": "The crystal's structure or ground state is in some doubt; see the notes after the results.", "structure": {"cell": {"a": 8.369, "c": 5.723}, "sites": [["Na", "3d", 0.0571, 0.4565, 0], ["Na", "3d", 0.2385, 0.2213, 0.4917], ["Hg", "1a", 0, 0, 0.0232], ["Hg", "1b", "1/3", "2/3", 0.5368], ["Hg", "1c", "2/3", "1/3", 0.5135], ["F", "1a", 0, 0, 0.6616], ["F", "1b", "1/3", "2/3", 0.1739], ["F", "3d", 0.0284, 0.2271, 0.2515], ["F", "3d", 0.1557, 0.7254, 0.7709], ["F", "3d", 0.4383, 0.1705, 0.7223], ["F", "3d", 0.5024, 0.3994, 0.3072]], "relaxed_in": "r²SCAN", "starting_structure": "a calculated one from the Alexandria database"}, "values": {"filled_shells": {"Hg 5d": {"electrons_per_atom": 9.7, "centre_eV": -4.21, "lower_mark_eV": -6.4, "upper_mark_eV": -0.8}, "F 2p": {"electrons_per_atom": 5.7, "centre_eV": -1.7, "lower_mark_eV": -3.9, "upper_mark_eV": -0.4}}, "shares_within_0.3_eV_of_the_valence_band_top_percent": {"F 2p": 77, "Hg 5d": 22, "the rest": 1}, "shares_within_0.3_eV_of_the_conduction_band_bottom_percent": {"F 2p": 70, "Hg 5d": 28, "the rest": 2}, "shares_of_the_highest_filled_state_percent": {"F 2p": 76, "Hg 5d": 23, "the rest": 1}, "shares_of_the_lowest_empty_state_percent": {"F 2p": 69, "Hg 5d": 28, "the rest": 2}, "other_spins_edge_below_the_valence_band_top_eV": 0.01, "other_spins_edge_above_the_conduction_band_bottom_eV": 2.86, "top_and_bottom_have_opposite_spins": false}, "ground_state": {"method": "r²SCAN", "program": "our DFT code", "energy_above_hull_meV_per_atom": 78, "magnetic_order": "ferromagnetic", "kind_of_order_is_decided_in_this_method": false}, "notes_on_the_results": {"notes": ["The remaining notes are on the crystal's structure and ground state.", "The magnetic order is undecided, since the lowest states are too close to rank with confidence.", "At its size, the gap in r²SCAN is typically 20 to 40% too narrow, by our tests, and can be under half the real one."]}, "run_times": {"this_property": ["Our DFT code, r²SCAN single point with density of states (23 atoms, 80 k-points, 640-point k-mesh for the density of states, spin-polarised): 3.8 min on 16 vCPUs (Intel Xeon)."]}}